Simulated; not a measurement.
{"material": "SnSSe (S–Sn–Se from the bottom) on ZrS₂, antiparallel", "series": ["One layer on ZrS₂, antiparallel, on a common lattice: the upper layer changes", "SnSSe (S–Sn–Se from the bottom) on one layer, antiparallel, on a common lattice: the lower layer changes"], "method": "Plane-wave PAW DFT in VASP, with static nuclei and a dipole correction, for a free-standing stack. It's relaxed in r²SCAN+rVV10 at 380 eV and 12×12 k-points, and again in each of rev-vdW-DF2, optB86b-vdW and LDA, on that method's own lattice. The layers are strained to one lattice, at which their tensions cancel, so there is no moiré. HSE06-D3(BJ) gives single points on the r²SCAN+rVV10 structures, at 350 eV and 9×9 k-points. Levels are generalised Kohn–Sham ones, on the mesh and the lines of symmetry, or for HSE06 on its mesh and at the main method's edges and valleys. Spin–orbit coupling is left out unless it's named, and starts with spin were tried in r²SCAN+rVV10. Each layer's type of structure is assumed, and it may never have been made in that form. The whole upper layer is shifted along the cell's long diagonal, and at each shift only its mean place in the plane is held. Each stacking keeps its symmetry, which in the hollows is threefold. Barriers and stresses are read from a Fourier series through those energies and slopes. Real bilayers switch by moving their walls, so the barrier gives no coercive field. The FFT grids are set by hand, so that compared runs share them, and VASP warns wherever one is under its accurate size.", "definitions": "In the eclipsed stacking the facing anions lie over each other, and the hollow ones are a third and two thirds of the cell's long diagonal from it. A stacking's letters are its planes' sites from the bottom, with capitals for the anions and a space between layers. Two layers are parallel if the sites run the same way from the first plane of each to its second. The binding energy is against the layers alone on the same lattice, per area of one interface, and a spacing is between the facing planes of atoms. The potential's step is the electrostatic potential in the vacuum above less that below, and so is positive where the dipole points up. An electron's vacuum level is that much higher below than above. The polarisation is the dipole per area, which is ε₀ times the step. The moved electrons are those that cross the middle of a gap as the layers are put together.", "known_errors": ["Against measurements, r²SCAN+rVV10's mean absolute error, as a share of their mean, is 16% for the steps of BN's and four dichalcogenides' parallel stacks of 2 to 6 layers (chiefly Wang et al., arXiv:2108.07659, and Cao et al., arXiv:2407.20303; 14 values, mostly too low; 18% in changes between like cases, with 13 of 16 the right way; mark met); 2.8% for a BN bilayer's steps up to 1.7 GPa (arXiv:2609.30491; 5 values, mostly too high; 13% in changes between like cases, with 10 of 10 the right way; mark met); 6% for the splittings at K between the layers of WSe₂ (2 values; 36% in changes between like cases, with 1 of 1 the right way; mark met); 7% for bilayers' shear modes (10 values, mostly too low; 29% in changes between like cases, with 4 of 4 the right way; mark met); 6% for their breathing modes (7 values, mostly too low; 48% in changes between like cases, with 5 of 5 the right way; mark met); 51% for a shear wall's width in WS₂ (Weston et al., arXiv:1911.12664, who don't define it; 1 value, too high; mark missed); 0.3% for hexagonal layers' lattice constants, against their bulk crystals' (11 values, mostly too high; 2.2% in changes between like cases, with 53 of 53 the right way; mark met); 1.6% for the distances between layers' middles, against their bulk crystals' (13 values, mostly too high; 3.4% in changes between like cases, with 67 of 67 the right way; mark met). The marks are our own, and were set beforehand.", "Barriers and binding energies weren't checked against measurements. In an early sample of these bilayers, the bridge's energy differs from the RPA's by 6% (40 cases, and 30% at worst) in r²SCAN+rVV10, and by 77% (40 cases, mostly above, and 124% at worst) in HSE06-D3(BJ). Neither the RPA nor HSE06-D3(BJ) has its own spacings, on which that energy depends steeply.", "The LDA has no long-range dispersion. Its binding energies in an early sample of bilayers differ from r²SCAN+rVV10's by 34% (144 cases, mostly below, and 50% at worst).", "In an early sample, Quantum ESPRESSO differs from VASP by 7% (47 cases, mostly below, and at worst −9.9 against +1.9 mV) in the step, and 11% (56 cases, mostly below, and 18% at worst) in the bridge's energy. Each such percentage is the sum of the differences' sizes over the sum of the values'. A later case can differ by more than the sample's worst.", "A Janus layer's own step differs between the codes through Quantum ESPRESSO's potentials, which were made for PBE. In one MoSSe layer its step is 11% under VASP's with PseudoDojo's and 5% over with SG15's, while harder potentials move VASP's by under 2%.", "Band edges and gaps weren't checked against measurements. These methods' gaps, HSE06's included, are usually under a free layer's quasiparticle gap."], "layers_from_the_bottom": [{"layer": "ZrS₂", "structure": "octahedral (T)", "r²SCAN+rVV10": {"own_lattice_constant_A": 3.677, "strain_percent": 0.79, "size_of_its_own_step_V": 0.0}}, {"layer": "SnSSe (S–Sn–Se from the bottom)", "structure": "octahedral (T)", "r²SCAN+rVV10": {"own_lattice_constant_A": 3.736, "strain_percent": -0.81, "size_of_its_own_step_V": 0.303}}], "symmetry": "The two hollow stackings aren't related by symmetry, so they can differ in energy, and their dipoles needn't be opposite.", "lattice_constant_A": {"r²SCAN+rVV10": 3.706, "rev-vdW-DF2": 3.706, "optB86b-vdW": 3.7, "LDA": 3.65}, "binding_energy_in_the_lower_hollow_meV_per_A2": {"r²SCAN+rVV10": 16.07, "LDA": 11.6}, "stackings": {"first hollow": {"sites": "AbC AcB", "spacing_A": {"r²SCAN+rVV10": 3.026, "rev-vdW-DF2": 2.928, "optB86b-vdW": 2.937, "LDA": 2.774}, "potential's_step_mV": {"r²SCAN+rVV10": 322.5, "rev-vdW-DF2": 345.6, "optB86b-vdW": 353.6, "LDA": 336.7, "HSE06-D3(BJ)": 319.6}, "upward_force_left_on_the_upper_layer_eV_per_A_per_cell": {"HSE06-D3(BJ)": -0.097}, "electrons_moved_up_1e12_per_cm2": {"r²SCAN+rVV10": [-0.12]}, "shear_mode_of_rigid_layers_per_cm": {"r²SCAN+rVV10": 18.0, "rev-vdW-DF2": 18.4, "optB86b-vdW": 18.3, "LDA": 19.8}, "breathing_mode_of_rigid_layers_per_cm": {"r²SCAN+rVV10": 34.3, "rev-vdW-DF2": 35.7, "optB86b-vdW": 35.4, "LDA": 38.7}, "gap_eV": {"r²SCAN+rVV10": 1.232, "rev-vdW-DF2": 0.757, "rev-vdW-DF2 with spin–orbit coupling": 0.62, "optB86b-vdW": 0.772, "LDA": 0.742, "HSE06": 1.651}, "valence_and_conduction_edges_against_the_vacuum_above_eV": {"r²SCAN+rVV10": [-6.274, -5.043], "rev-vdW-DF2": [-6.017, -5.26], "rev-vdW-DF2 with spin–orbit coupling": [-5.869, -5.249], "optB86b-vdW": [-5.967, -5.195], "LDA": [-5.985, -5.244], "HSE06": [-6.49, -4.839]}, "their_places": {"r²SCAN+rVV10": ["Γ, with 0% and 100% on the layers from the bottom", "M, with 3% and 97% on the layers from the bottom"], "rev-vdW-DF2 with spin–orbit coupling": ["Γ, with 0% and 100% on the layers from the bottom", "M, with 3% and 97% on the layers from the bottom"], "HSE06": ["Γ, with 0% and 100% on the layers from the bottom", "M, with 3% and 97% on the layers from the bottom"]}}, "second hollow": {"sites": "AbC BaC", "energy_over_the_first_hollow_meV_per_cell": {"r²SCAN+rVV10": 9.57, "optB86b-vdW": 10.33, "LDA": 17.06, "HSE06-D3(BJ)": 12.17}, "spacing_A": {"r²SCAN+rVV10": 3.083, "rev-vdW-DF2": 2.994, "optB86b-vdW": 2.999, "LDA": 2.863}, "potential's_step_mV": {"r²SCAN+rVV10": 273.4, "rev-vdW-DF2": 277.2, "optB86b-vdW": 285.4, "LDA": 242.8, "HSE06-D3(BJ)": 287.3}, "upward_force_left_on_the_upper_layer_eV_per_A_per_cell": {"HSE06-D3(BJ)": -0.095}, "electrons_moved_up_1e12_per_cm2": {"r²SCAN+rVV10": [1.12]}, "shear_mode_of_rigid_layers_per_cm": {"r²SCAN+rVV10": 15.2, "rev-vdW-DF2": 15.1, "optB86b-vdW": 15.2, "LDA": 14.7}, "breathing_mode_of_rigid_layers_per_cm": {"r²SCAN+rVV10": 33.1, "rev-vdW-DF2": 33.7, "optB86b-vdW": 33.8, "LDA": 34.8}, "gap_eV": {"r²SCAN+rVV10": 1.169, "rev-vdW-DF2": 0.714, "rev-vdW-DF2 with spin–orbit coupling": 0.576, "optB86b-vdW": 0.721, "LDA": 0.619, "HSE06": 1.585}, "valence_and_conduction_edges_against_the_vacuum_above_eV": {"r²SCAN+rVV10": [-6.272, -5.103], "rev-vdW-DF2": [-6.014, -5.299], "rev-vdW-DF2 with spin–orbit coupling": [-5.866, -5.29], "optB86b-vdW": [-5.964, -5.243], "LDA": [-5.981, -5.363], "HSE06": [-6.487, -4.903]}, "their_places": {"r²SCAN+rVV10": ["Γ, with 0% and 100% on the layers from the bottom", "M, with 44% and 56% on the layers from the bottom"], "rev-vdW-DF2 with spin–orbit coupling": ["Γ, with 0% and 100% on the layers from the bottom", "M, with 40% and 60% on the layers from the bottom"], "HSE06": ["Γ, with 0% and 100% on the layers from the bottom", "M, with 41% and 59% on the layers from the bottom"]}}, "bridge": {"sites": "midway between the hollows", "energy_over_the_first_hollow_meV_per_cell": {"r²SCAN+rVV10": 18.92, "LDA": 22.9, "HSE06-D3(BJ)": 27.83}, "spacing_A": {"r²SCAN+rVV10": 3.156, "LDA": 2.919}, "potential's_step_mV": {"r²SCAN+rVV10": 317.5, "LDA": 320.3, "HSE06-D3(BJ)": 321.1}, "upward_force_left_on_the_upper_layer_eV_per_A_per_cell": {"HSE06-D3(BJ)": -0.091}}, "eclipsed": {"sites": "AbC CbA", "energy_over_the_first_hollow_meV_per_cell": {"r²SCAN+rVV10": 74.19, "optB86b-vdW": 76.4, "LDA": 71.03, "HSE06-D3(BJ)": 114.01}, "spacing_A": {"r²SCAN+rVV10": 3.658, "rev-vdW-DF2": 3.539, "optB86b-vdW": 3.541, "LDA": 3.438}, "potential's_step_mV": {"r²SCAN+rVV10": 380.7, "rev-vdW-DF2": 413.4, "optB86b-vdW": 418.1, "LDA": 419.4, "HSE06-D3(BJ)": 377.4}, "upward_force_left_on_the_upper_layer_eV_per_A_per_cell": {"HSE06-D3(BJ)": -0.078}}}, "sliding_between_the_hollows": {"change_in_the_step_from_the_first_to_the_second_mV": {"r²SCAN+rVV10": -49.1, "rev-vdW-DF2": -68.4, "optB86b-vdW": -68.2, "LDA": -93.9, "HSE06-D3(BJ)": -32.3}, "half_the_change_in_polarisation_pC_per_m": {"r²SCAN+rVV10": 0.217, "rev-vdW-DF2": 0.303, "optB86b-vdW": 0.302, "LDA": 0.416, "HSE06-D3(BJ)": 0.143}, "methods_agree_on_that_change's_sign": "yes", "methods_agree_on_the_lower_hollow": "yes", "barrier_from_the_lower_hollow_meV_per_cell": {"r²SCAN+rVV10": 19.21, "LDA": 23.89}, "barrier_from_the_lower_hollow_meV_per_A2": {"r²SCAN+rVV10": 1.615, "LDA": 2.071}, "barrier_from_the_higher_hollow_meV_per_cell": {"r²SCAN+rVV10": 9.64, "LDA": 6.84}, "largest_shear_stress_out_of_the_lower_hollow_MPa": {"r²SCAN+rVV10": 354.0, "optB86b-vdW": 364.0, "LDA": 434.0}}, "r²SCAN+rVV10_along_the_long_diagonal": {"shift_from_the_eclipsed_stacking_A": [0.0, 1.07, 2.14, 2.674, 3.209, 3.744, 4.279, 5.349], "energy_meV_per_cell": [74.19, 47.34, 0.0, 9.88, 18.92, 15.76, 9.57, 48.53], "spacing_A": [3.658, 3.385, 3.026, 3.089, 3.156, 3.133, 3.083, 3.395], "potential's_step_mV": [380.7, 366.3, 322.5, 326.9, 317.5, 291.7, 273.4, 350.8]}, "r²SCAN+rVV10_structure_in_the_first_hollow": {"cell_A": [[3.2094, -1.8529, 0.0], [3.2094, 1.8529, 0.0], [0.0, 0.0, 24.0]], "fractional_positions": {"S": "0.0000 0.0000 0.3135; 0.6667 0.6667 0.4326; 0.0000 0.0000 0.5587", "Zr": "0.3333 0.3333 0.3731", "Sn": "0.6667 0.6667 0.6194", "Se": "0.3333 0.3333 0.6865"}}, "run_times": ["r²SCAN+rVV10 relaxation in VASP, 15 runs (3 to 6 atoms): 58 to 387 s each on 8 vCPUs (AMD EPYC, Intel Xeon).", "r²SCAN+rVV10 relaxation in VASP, 6 runs (6 atoms): 366 to 563 s each on 16 vCPUs (AMD EPYC, Intel Xeon).", "r²SCAN+rVV10 single point and bands in VASP, 2 runs (6 atoms): 235 to 288 s each on 16 vCPUs (AMD EPYC).", "r²SCAN+rVV10 single points in VASP, 2 runs (6 atoms): 538 to 587 s each on 8 vCPUs (AMD EPYC).", "rev-vdW-DF2 relaxation in VASP, 18 runs (3 to 6 atoms): 30 to 413 s each on 8 vCPUs (AMD EPYC, Intel Xeon).", "rev-vdW-DF2 single point and bands in VASP, 2 runs (6 atoms): 142 to 212 s each on 8 vCPUs (AMD EPYC).", "rev-vdW-DF2 single point and bands with spin–orbit coupling in VASP, 2 runs (6 atoms): 297 to 301 s each on 16 vCPUs (AMD EPYC, Intel Xeon).", "rev-vdW-DF2 single points in VASP, 2 runs (6 atoms): 220 to 406 s each on 8 vCPUs (AMD EPYC, Intel Xeon).", "optB86b-vdW relaxation in VASP, 18 runs (3 to 6 atoms): 30 to 502 s each on 8 vCPUs (AMD EPYC, Intel Xeon).", "optB86b-vdW single point and bands in VASP, 2 runs (6 atoms): 209 to 221 s each on 8 vCPUs (AMD EPYC).", "optB86b-vdW single points in VASP, 2 runs (6 atoms): 305 to 473 s each on 8 vCPUs (AMD EPYC).", "LDA relaxation in VASP, 18 runs (3 to 6 atoms): 17 to 521 s each on 8 vCPUs (AMD EPYC, Intel Xeon).", "LDA single point and bands in VASP, 2 runs (6 atoms): 95 to 256 s each on 8 vCPUs (AMD EPYC, Intel Xeon).", "LDA single points in VASP, 2 runs (6 atoms): 154 to 225 s each on 8 vCPUs (AMD EPYC).", "HSE06-D3(BJ) single point in VASP, 4 runs (6 atoms): 1,601 to 2,256 s each on 32 vCPUs (AMD EPYC, Intel Xeon).", "r²SCAN+rVV10 single points with spin in VASP, 2 runs (6 atoms): 310 to 453 s each on 8 vCPUs (AMD EPYC).", "r²SCAN+rVV10 single points of the layers, together and alone, in VASP, 2 runs (6 atoms): 211 to 360 s each on 8 vCPUs (AMD EPYC)."]}